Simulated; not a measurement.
{"formula": "PtCuAu", "space_group": "I4mm", "property": "electric field gradients and quadrupole couplings", "method": {"name": "r²SCAN", "program": "dft", "known_error": "These runs use's own PAW data, which differ from the ground state's."}, "notes": ["The gradients are for atoms at rest. Vzz is the tensor's principal value of largest size. A coupling is the size of eQVzz/h, for the isotope's tabulated quadrupole moment Q (Stone, IAEA, INDC(NDS)-0833, 2021).", "Spin–orbit coupling is left out, which can move the gradients at and beside Pt and Au. In our tests it moved some heavy elements' by next to nothing, and Bi's in Bi₂Se₃ by over half.", "We haven't compared a gradient at Pt with measurement, so the known error doesn't cover it."], "caution": "Some of these results are doubtful; see the notes after them.", "structure": {"cell": {"a": 2.823, "c": 11.092}, "sites": [["Pt", "2a", 0, 0, 0], ["Cu", "2a", 0, 0, 0.3489], ["Au", "2a", 0, 0, 0.6872]], "relaxed_in": "r²SCAN", "starting_structure": "a calculated one from the Alexandria database"}, "values": {"sites": {"Pt": {"Vzz_1e21_V_per_m2": 3.24, "asymmetry": 0.0}, "Cu": {"Vzz_1e21_V_per_m2": -0.53, "asymmetry": 0.0, "isotope": "63Cu", "quadrupole_coupling_size_MHz": 2.84, "highest_NQR_line_MHz": 1.42}, "Au": {"Vzz_1e21_V_per_m2": 0.73, "asymmetry": 0.0, "Vzz_axis": "along c", "isotope": "197Au", "quadrupole_coupling_size_MHz": 9.6, "highest_NQR_line_MHz": 4.8}}}, "ground_state": {"method": "r²SCAN", "program": "dft", "energy_above_hull_meV_per_atom": 42, "magnetic_order": "none"}, "notes_on_the_results": {"notes": ["At Au, a coarser mesh of k-points changes the gradient by 6%.", "By Löwdin's projections in the DFT code, Au's d orbitals hold 9.73 electrons, and dxy + dx²−y² − (dxz + dyz)/2 − dz² is 0.00, with z along the axis of Vzz. These counts move charge from anions to cations, so they compare only between sites with like neighbours, and to about 0.03 electron. A positive imbalance makes Vzz more positive, but uneven p orbitals, which aren't counted, often outweigh it.", "The gradient at Pt is what is left of large parts that cancel.", "The gradient at Au is less sure than the known error says. Those of linear gold(I) were 11 to 38% too small, and those of square-planar gold(III) up to 1.9 mm/s off, most of all where the measured one is near zero.", "At Pt and Cu, a coarser mesh of k-points may change the gradient by up to a quarter, or by 0.04 × 10²¹ V/m² where it is small."]}, "run_times": {"this_property": ["r²SCAN single point with electric field gradients (3 atoms, 21,952 k-points): 74 s on 4 vCPUs (Intel Xeon).", "r²SCAN single point with electric field gradients on a coarser k-mesh as a check (3 atoms, 9,000 k-points): 24 s on 4 vCPUs (Intel Xeon).", "r²SCAN single point (3 atoms, 4,608 k-points): 23 s on 4 vCPUs (AMD EPYC).", "Together these used 8.1 vCPU-minutes."]}}